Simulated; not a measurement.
{"formula": "CsAg2InBr6", "space_group": "R3", "property": "band gap", "method": {"name": "HSE06, without phonons or spin–orbit coupling, but for the values that name the coupling", "program": "dft", "known_error": "In our tests on 80 compounds of Cu or Ag, HSE06 missed the measured gap by 0.35 eV on average, and was usually too narrow."}, "notes": ["HSE06's band edges were sought on its k-mesh, at points where the ground state's bands lie at or near their edges, and where its own levels pointed to a narrower gap. So a place that symmetry doesn't fix is usually taken from those bands, and is only rough.", "Coordinates of k are in the reciprocal axes of the conventional cell."], "structure": {"cell": {"a": 7.261, "c": 20.26}, "sites": [["Cs", "3a", 0, 0, 0], ["Ag", "3a", 0, 0, 0.1985], ["Ag", "3a", 0, 0, 0.7291], ["In", "3a", 0, 0, 0.5435], ["Br", "9b", 0.01, 0.3605, 0.1369], ["Br", "9b", 0.1276, 0.7892, 0.2944]], "relaxed_in": "r²SCAN+rVV10", "starting_structure": "a calculated one from the Alexandria database"}, "values": {"band_gap_eV": 2.22, "gap_type": "indirect", "valence_top_at": "near k = (0, 0.02, 0.53)", "conduction_bottom_at": "Γ", "least_direct_gap_eV": 2.31, "least_direct_gap_at": "near k = (0, 0, 0.13)", "band_gap_with_spin_orbit_eV": 2.18}, "ground_state": {"method": "r²SCAN+rVV10", "program": "dft", "energy_above_hull_meV_per_atom": 71, "band_gap_eV": 1.48, "magnetic_order": "none"}, "notes_on_the_results": {"notes": ["At their nearest, the two edges' k-points lie 0.17 Å⁻¹ apart.", "The gap with spin–orbit coupling is HSE06's, less the 0.04 eV that the coupling takes from the gap in r²SCAN on this structure."]}, "run_times": {"this_property": ["HSE06 single point with band energies (10 atoms, 4×4×4 k-mesh, bands at 2 k-points): 46 s on 16 vCPUs (Intel Xeon).", "r²SCAN single point, 2 runs (10 atoms): 8 s (50 k-points) and 20 s (5×5×5 k-mesh) on 4 vCPUs (Intel Xeon).", "r²SCAN single point with band energies, 5 runs (10 atoms, 50 k-points): from 10 s (bands at 7 k-points) to 26 s (bands at 37 k-points) on 4 vCPUs (Intel Xeon), summing to 89 s.", "r²SCAN+SOC single point with band energies (10 atoms, 50 k-points, with a search for the band edges over many further k-points): 37 s on 16 vCPUs (Intel Xeon).", "Together these used 30 vCPU-minutes.", "Of these, the runs added for a study of the band edges with spin–orbit coupling (methods run: r²SCAN, r²SCAN+SOC) used 18 vCPU-minutes.", "A calculation may also rest on runs that weren't added for it."]}}